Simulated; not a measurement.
{"formula": "Ag2HgSnF8", "space_group": "P2/m", "property": "Bader charges", "method": {"name": "r²SCAN, with Bader's analysis of the density", "program": "our DFT code", "known_error": "In our tests on over 100 crystals, our DFT code's and VASP's mean charges of an element differed by 0.01 e in the median, and by about 0.3 e at most, in perchlorates, where our DFT code's match a calculation with all the electrons."}, "notes": ["Sites are numbered by element in the order of the structure's list, and are given only where an element's atoms differ by 0.05 e or more.", "A Bader charge is not an oxidation state: in a salt it's usually smaller, and in an alloy it also counts how the atoms share the space.", "Our own script averages the atoms' charges, and gives any maximum of the density on a bond between two like atoms of a non-metal or metalloid to those atoms.", "The values leave out spin–orbit coupling.", "The remaining notes are on the crystal's structure and ground state.", "r²SCAN puts Cu's and Ag's filled d levels too high, so such a compound's gap is typically 1 to 2 eV too narrow, and can close."], "values": {"mean_charges_e": {"Ag": 0.84, "Hg": 1.29, "Sn": 2.82, "F": -0.72}, "charges_of_unlike_sites_e": {"F1": -0.66, "F2": -0.74, "F3": -0.75}, "mean_basin_volumes_Å3": {"Ag": 20.2, "Hg": 21.9, "Sn": 9.4, "F": 15.2}}, "structure": {"cell": {"a": 4.941, "b": 7.449, "c": 5.289, "beta": 93.52}, "sites": [["Ag", "2i", 0, 0.2542, 0], ["Hg", "1g", 0.5, 0, 0.5], ["Sn", "1h", 0.5, 0.5, 0.5], ["F", "2m", 0.1767, 0, 0.2449], ["F", "2n", 0.1667, 0.5, 0.2753], ["F", "4o", 0.3588, 0.3043, 0.7103]], "relaxed_in": "r²SCAN", "starting_structure": "a calculated one from the Alexandria database"}, "ground_state": {"method": "r²SCAN", "program": "our DFT code", "energy_above_hull_meV_per_atom": 23, "magnetic_order": "none"}, "run_times": {"this_property": ["Our DFT code, r²SCAN single point with Bader charges (12 atoms, 224 k-points): 31 s on 4 vCPUs (Intel Xeon)."]}}